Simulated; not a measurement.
{"step": "AlH3* + ScI3* → AlH3I* + ScI2*", "face": "Al₃Sc(111)", "about": "Part of a network of reactions for the thermal atomic layer deposition of Al3Sc on itself. The slab was cut from the crystal at rev-vdW-DF2's lattice (a = 4.094 Å), and is 7.3 Å thick, with its lowest 50% of atoms held and Al and Sc outermost. In rev-vdW-DF2 it had the lowest surface energy of 9 endings of 5 low-index faces that aren't polar, each in its smallest cell, at chemical potentials midway between those of the film's equilibria with its two neighbouring solids. In rev-vdW-DF2's tests of this slab with Cl, CO and an adatom, a finer k-mesh than the energies' moved an energy of adsorption by up to 0.03 eV (2.3%), a wider cell (where the site was the same) by 0.04 eV (2.8%), and more held layers by 0.11 eV (7.6%), where the percentages are of those energies' mean size.", "method": "Plane-wave PAW DFT in our DFT code. rev-vdW-DF2 made the structures and vibrations, from starts that learned potentials proposed, and r²SCAN+rVV10, optB88-vdW and RPBE are single points on those structures. optB88-vdW is close kin to rev-vdW-DF2, so their agreement shows little, and RPBE has no dispersion, so it binds large fragments too weakly. A star marks what is adsorbed. Each fragment is alone in its cell on a clean face, where a film that grows is crowded and rough. Energies are electronic, with no zero-point energy unless they say so. The slab is Al48Sc16, with its lowest 32 atoms held, in a cell of 1.16 nm² by 25 Å, with a dipole correction. Its k-mesh is 2×2 shifted for structures and 3×3 shifted for energies, which are extrapolated from a Gaussian smearing of 0.2 eV. Each energy had a search for lower electronic states. rev-vdW-DF2's also tested for a magnet, and the other methods have spin only where it found one. Wavenumbers are with the slab held still, so by the reduced mass the stretch of a bond to one of its atoms is too low, by up to about half where that atom is much the lighter. Reactants and products are each at their lowest found, and apart, from runs that aren't among those timed here. For a metal complex that any cycle doses, a whole silane, H2, O2, O3 and N2O, that is only among the forms in which it lands from the gas. Atoms count as bonded within 1.22 times the sum of their covalent radii plus 0.1 Å, and hollows of different stacking aren't told apart.", "search": "The learned potential PET-MAD began 18 scans and 40 guesses with the bonds half made, and refined the lowest, which it also tried at 24 other places. Another learned potential climbed from 32 copies of the lowest tops. DFT tried 2 of the lowest paths, and a lower one may exist. Moves between sites and conformers are taken to be faster than the step. One calculator jumped between all these structures, which is the likely cause of any warning on its trajectory's energy.", "known_errors": ["Against 15 barriers of small molecules on Ru, Rh, Ir and NiAl, derived from measurements (three are those of functionals that match molecular beams, one of them RPBE), the mean absolute error was 0.41 eV (46% of the mean size) in rev-vdW-DF2, 0.50 (55%) in r²SCAN+rVV10, 0.35 (39%) in optB88-vdW and 0.16 (18%) in RPBE. On average rev-vdW-DF2 put the 7 from the gas 0.56 eV (77%) too low, the 5 splittings on the surface 0.29 eV (31%) too low and the 3 recombinations 0.28 eV (22%) too high. In rev-vdW-DF2, 29 differences between them of over 0.2 eV (0.87 on average) were 58% off, and 86% had the right sign. So rev-vdW-DF2 missed our pass mark (0.2 eV and 25%, with differences under 50% off and 85% right in sign). RPBE met it. Trends between faces are barely tested. No measured case had a halogen, a precursor or a large ligand, or was on Mo or a silicide.", "In all 26 whole reactions that were checked against tabulated enthalpies (of metal halides, carbonyls and RuO₄), all four methods put the way from the gaseous precursor to the film too far uphill, by a mean 1.6 to 1.9 eV a molecule (47% to 57% of the mean size). Their spread doesn't show this error, and how it's shared among the steps is unknown.", "A random 162 steps were searched again on PET-MAD alone, about three times as hard and from another seed. In rev-vdW-DF2 its top was over 0.1 eV lower (about 14% of a typical barrier) in 24, and that much higher in 11. Only 10 of the lower ones were converged saddles that lead to the products, and those were at most 0.5 eV lower.", "As a test of the program alone, VASP made r²SCAN+rVV10 single points on the same structures for 1099 steps of smaller fragments without spin. Its barriers differed from our DFT code's by a mean 0.004 eV (0.6% of their mean size), and by at most 0.03."], "outcome": "The top is a saddle that was converged on DFT's forces, with a negative curvature along its mode. DFT relaxations from its two sides gave the structures before and after it. Those could stop at 0.05 eV/Å, so either may be a shelf and no true minimum.", "top_above_the_reactants_eV": {"rev-vdW-DF2": 1.39, "r²SCAN+rVV10": 1.46, "optB88-vdW": 1.39, "RPBE": 1.28, "range": "0.18 eV, 13% of their mean size (0.07 eV without RPBE)"}, "reaction_energy_eV": {"rev-vdW-DF2": 1.3, "r²SCAN+rVV10": 1.24, "optB88-vdW": 1.29, "RPBE": 0.95, "range": "0.35 eV, 29% of their mean size (0.06 eV without RPBE)", "signs": "agree"}, "rates": {"about": "By transition-state theory, at kT/h over the highest in free energy of the top and the two sides, with no tunnelling, diffusion or count of equivalent paths. Where two fragments meet, a constant is per site, and is to be multiplied by both coverages. The adsorbate's atoms vibrate harmonically on a rigid slab, with imaginary modes and those under 50 cm⁻¹ raised to that, which understates the entropy of what is loosely bound.", "°C": [200, 300, 400], "forward": {"rev-vdW-DF2_zero_point_change_to_the_top_eV": 0.05, "rev-vdW-DF2_prefactor_over_the_top_at_300_°C_per_s": "1.9e+12", "log10_rate_constant_per_s": {"rev-vdW-DF2": [-2.9, -0.3, 1.5], "r²SCAN+rVV10": [-3.7, -1.0, 1.0], "optB88-vdW": [-3.0, -0.4, 1.5], "RPBE": [-1.8, 0.6, 2.3], "range": [1.9, 1.6, 1.3], "range_without_RPBE": [0.8, 0.7, 0.5]}}, "backward": {"rev-vdW-DF2_zero_point_change_to_the_top_eV": 0.01, "rev-vdW-DF2_prefactor_over_the_top_at_300_°C_per_s": "4.0e+12", "log10_rate_constant_per_s": {"rev-vdW-DF2": [11.5, 11.7, 11.8], "r²SCAN+rVV10": [10.2, 10.6, 10.9], "optB88-vdW": [11.4, 11.6, 11.8], "RPBE": [9.0, 9.6, 10.1], "range": [2.5, 2.1, 1.7], "range_without_RPBE": [1.3, 1.1, 0.9]}}}, "in_rev-vdW-DF2": {"apart": {"AlH3*": "Al to 2 Al and 1 Sc; H to 1 Sc; H to 1 Al and 1 Sc", "ScI3*": "Sc to 3 Al; I to 1 Sc (×3)", "AlH3I*": "Al to 2 Al and 1 Sc; H to 1 Sc; H to 1 Al (×2)", "ScI2*": "Sc to 3 Al; I to 1 Sc (×2)"}, "along_the_path": {"before": {"eV_against_the_top_on_the_structures_mesh": -0.62, "parting_Sc5–I8_Å": 2.72, "forming_Al1–I8_Å": 3.68, "bonded": "Al to 1 Al and 1 Sc; H to 1 Sc; Sc to 3 Al and 1 Sc; I to 1 Al and 1 Sc (×2)"}, "top": {"eV_against_the_top_on_the_structures_mesh": 0.0, "parting_Sc5–I8_Å": 3.81, "forming_Al1–I8_Å": 2.58, "bonded": "Al to 1 Al and 1 Sc; H to 1 Al; H to 1 Sc; Sc to 2 Al and 1 Sc; I to 1 Al and 1 Sc; I to 1 Sc"}, "after": {"eV_against_the_top_on_the_structures_mesh": -0.13, "parting_Sc5–I8_Å": 4.79, "forming_Al1–I8_Å": 2.55, "bonded": "Al to 2 Al and 1 Sc; H to 1 Al; H to 1 Sc; Sc to 2 Al and 1 Sc; I to 1 Al and 1 Sc"}}, "at_the_top": {"bonds_to_the_slab_Å": {"Al1–Al(s)": [2.76], "Al1–Sc(s)": [2.89], "H2–Al(s)": [2.01], "H3–Sc(s)": [1.91], "Sc5–Al(s)": [2.91, 3.04], "Sc5–Sc(s)": [3.21], "I6–Al(s)": [3.13], "I6–Sc(s)": [3.25], "I7–Sc(s)": [3.12]}, "own_bonds_Å": {"Al1–H2": 1.68, "Al1–H3": 1.78, "Al1–H4": 1.71, "Al1–Sc5": 2.89, "H3–Sc5": 1.93, "H4–Sc5": 2.04, "Sc5–I6": 2.92, "Sc5–I7": 2.9, "Al1–I8": 2.58}, "bader_charge_e": -0.87, "bader_charges_e": {"Al1": 1.91, "H2": -0.81, "H3": -0.8, "H4": -0.72, "Sc5": 1.51, "I6": -0.64, "I7": -0.62, "I8": -0.7}, "work_function_eV": {"clean": 4.43, "with_it": 4.66}, "d_band_centre_of_the_bonded_atoms_when_clean_eV": 1.95, "largest_move_of_a_slab_atom_Å": 0.25, "wavenumbers_cm-1": "25i 20 23 30 39 45 51 57 64 112 145 177 185 278 302 483 631 647 812 1040 1120 1405 1423 1508", "structure_Å": "Al1 0.00 0.00 2.35; H2 -0.92 -1.40 2.23; H3 0.97 1.26 1.55; H4 -0.82 1.31 3.06; Sc5 0.26 2.88 2.33; I6 2.69 4.46 2.70; I7 -2.07 4.56 2.72; I8 1.89 -0.08 4.09; Sc(s) 0.50 1.05 -0.29; Al(s) -0.99 -1.45 0.22; Al(s) 1.88 3.51 -0.17; Al(s) -0.90 3.52 -0.25; Sc(s) 3.36 6.02 -0.07; Sc(s) -2.40 6.00 -0.03"}}, "doubts": ["Some of these results are doubtful; see the notes after them."], "notes_on_the_results": {"doubts": ["AlH3I* has a pose 0.51 eV lower in rev-vdW-DF2 that counts as broken, though its Al–I distance is only 3.46 Å, so its energy depends on where a bond is taken to end."]}, "run_times": ["a search for a fragment's poses with the learned potential PET-MAD (68 atoms): 111 s on 16 vCPUs (AMD EPYC).", "a search for a step's saddles with the learned potential PET-MAD (72 atoms): 1,938 s on 16 vCPUs (AMD EPYC).", "rev-vdW-DF2 search for a saddle and its ends in our DFT code, with the learned potential PET-MAD choosing the steps, 2 runs (72 atoms): 260 to 1,869 s each on 16 vCPUs (AMD EPYC).", "rev-vdW-DF2 relaxation of a slab in our DFT code (64 atoms): 17 s on 16 vCPUs (AMD EPYC).", "rev-vdW-DF2 single point on a slab in our DFT code, with a search for lower electronic states, 3 runs (64 to 72 atoms): 14 to 131 s each on 16 vCPUs (AMD EPYC).", "r²SCAN+rVV10 single point on a slab in our DFT code, with a search for lower electronic states, 2 runs (64 to 72 atoms): 59 to 104 s each on 16 vCPUs (AMD EPYC).", "optB88-vdW single point on a slab in our DFT code, with a search for lower electronic states, 2 runs (64 to 72 atoms): 23 to 34 s each on 16 vCPUs (AMD EPYC).", "RPBE single point on a slab in our DFT code, with a search for lower electronic states, 2 runs (64 to 72 atoms): 12 to 36 s each on 16 vCPUs (AMD EPYC).", "searches for saddles and their ends with a learned potential, and not DFT (72 atoms): 18 s on one shared H100.", "rev-vdW-DF2 force constants of an adsorbate by finite differences in our DFT code, 2 runs (72 atoms): 239 to 284 s each on 16 vCPUs (AMD EPYC)."]}